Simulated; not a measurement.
{"formula": "AgCuPu2O8", "space_group": "P-1", "property": "orbital make-up of the electronic states", "method": {"name": "r²SCAN+U (U = 1 eV on Pu), with Löwdin's projections of the states", "program": "dft", "known_error": "We haven't tested it with a U on an f shell, and without a U another choice of orbitals often changes a share by 10 to 60% of itself, and typically moves a centre by 0.1 eV, or by 0.3 for an early metal's d and 0.7 for a metal's p."}, "notes": ["The DFT code projects the states on free atoms' orbitals, made orthogonal by Löwdin's method, and our own script averages over energy, so counts and shares are approximate.", "A shell's centre is the mean energy of the middle 80% of its filled states, over all its element's atoms, and its marks are the means around their 10% and 90% points. Its count includes its share of the bonds, so a formally empty shell has one too.", "What a shell has below the lowest energy that is counted, as in the 2s bands of N, O and F, is left out, so its count can be short.", "Energies are from the valence-band top, and states are counted down to −12 eV. A shell may have gaps between its marks, so its centre is a mean and needn't be a level. Weight in a distant band can pull a mark far out, and the centre too.", "The U lowers the filled states of the shell that it acts on and raises the empty ones, so these figures depend on its size.", "In reality the 5f states of Pu are much changed by spin–orbit coupling and by correlation, which are left out, so their figures are only a rough guide.", "The shares of the highest filled and the lowest empty state are means over any states that are degenerate with them. Those within 0.3 eV can differ, since a flatter band nearby can outweigh that state.", "The rest of the states lies in shells that aren't named, such as most elements' outer s, or in no orbital, as between the atoms. Most metals' empty p shells aren't projected on, so their neighbours' counts and shares take in part of that weight.", "The d shell of Pu is wide enough to take in part of the neighbours' states, so its weight in the filled states can be too high.", "The remaining notes are on the crystal's structure and ground state.", "r²SCAN binds monovalent Cu in oxides too weakly against divalent Cu and the metal, by about 0.1 eV for each Cu atom in our test against measurement. So it makes Cu₂O unstable against CuO and Cu, though the real one is stable.", "r²SCAN+U can choose the wrong magnetic order, or give one to a crystal that really has none."], "caution": "The crystal's structure or ground state is in some doubt; see the notes after the results.", "structure": {"cell": {"a": 4.66, "b": 4.706, "c": 7.112, "alpha": 86.08, "beta": 86.29, "gamma": 88.01}, "sites": [["Ag", "1a", 0, 0, 0], ["Cu", "1b", 0, 0, 0.5], ["Pu", "2i", 0.4956, 0.494, 0.2553], ["O", "2i", 0.2, 0.2271, 0.2867], ["O", "2i", 0.2097, 0.243, 0.7629], ["O", "2i", 0.3111, 0.7231, 0.4971], ["O", "2i", 0.3342, 0.713, 0.9976]], "relaxed_in": "r²SCAN+U (U = 1 eV on Pu)", "starting_structure": "a calculated one from the Alexandria database"}, "values": {"filled_shells": {"Ag 4d": {"electrons_per_atom": 9.3, "centre_eV": -3.71, "lower_mark_eV": -5.8, "upper_mark_eV": -1.5}, "Cu 3d": {"electrons_per_atom": 9.2, "centre_eV": -2.61, "lower_mark_eV": -5.0, "upper_mark_eV": -1.1}, "Pu 6d": {"electrons_per_atom": 1.5, "centre_eV": -4.39, "lower_mark_eV": -5.9, "upper_mark_eV": -2.1}, "Pu 5f": {"electrons_per_atom": 4.7, "centre_eV": -2.5, "lower_mark_eV": -4.4, "upper_mark_eV": -1.0}, "O 2p": {"electrons_per_atom": 4.6, "centre_eV": -3.47, "lower_mark_eV": -5.6, "upper_mark_eV": -1.3}}, "shares_within_0.3_eV_of_the_valence_band_top_percent": {"O 2p": 47, "Ag 4d": 24, "Pu 5f": 16, "Cu 3d": 5, "Pu 6d": 1, "the rest": 6}, "shares_within_0.3_eV_of_the_conduction_band_bottom_percent": {"Ag 4d": 29, "O 2p": 28, "Pu 5f": 25, "Cu 3d": 7, "Pu 6d": 3, "the rest": 7}, "shares_of_the_highest_filled_state_percent": {"O 2p": 56, "Ag 4d": 24, "Cu 3d": 8, "Pu 5f": 5, "Pu 6d": 1, "the rest": 6}, "shares_of_the_lowest_empty_state_percent": {"Ag 4d": 34, "O 2p": 29, "Cu 3d": 18, "Pu 6d": 7, "Pu 5f": 3, "the rest": 7}}, "ground_state": {"method": "r²SCAN+U", "program": "dft", "energy_above_hull_meV_per_atom": 157, "magnetic_order": "antiferromagnetic"}, "notes_on_the_results": {"notes": ["The remaining notes are on the crystal's structure and ground state.", "The crystal's relaxation began in space group Cmmm with 12 atoms in the primitive cell, and didn't keep that symmetry.", "The ground state's moments on plutonium are the spins alone, without the orbital moments that spin–orbit coupling brings. The real moments on plutonium, and their order, may be quite different, or they may vanish.", "The electrons with a U may settle in several states, and this is the lowest that a search found in this cell. An order of f orbitals can distort a crystal far more here than it really does.", "The crystal has moments on Ag and Cu, which have no U, and in our tests on such compounds so narrow a gap in r²SCAN+U was typically a seventh of HSE06's."]}, "run_times": {"this_property": ["r²SCAN+U single point with density of states (24 atoms, 100 k-points, 648-point k-mesh for the density of states, spin-polarised): 4.2 min on 16 vCPUs (Intel Xeon)."]}}